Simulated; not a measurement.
{"formula": "Dy2OS2", "space_group": "Pnma", "property": "point defect", "of": {"defect": "S vacancy", "site": ["S", "4c", 0.4004, 0.25, 0.0133]}, "method": {"name": "HSE06 supercell at one k-point, with the atoms held where r²SCAN left them after a search in PBEsol, and corrected for its size", "program": "VASP 6.6.1, with our DFT code for the band gap and the permittivities, and pydefect 0.10.1 for the correction", "known_error": "Seven anion vacancies' levels were 0.5 eV from measured ones on average."}, "notes": ["The remaining notes are on the crystal's structure and ground state.", "Dy is calculated as trivalent, with its 4f electrons held in the core, so their moment and levels are left out. Its PAW file is pslibrary's, regenerated with an added f projector that was set by agreement with VASP.", "The gap in r²SCAN is usually too narrow, but the 4f levels that are left out, above all Pr's and Tb's, can really lie inside a wide gap, and make the real one narrower still."], "caution": "Some of these results are doubtful; see the notes after them.", "structure": {"cell": {"a": 15.536, "b": 3.796, "c": 6.727}, "sites": [["Dy", "4c", 0.0408, 0.25, 0.2054], ["Dy", "4c", 0.1645, 0.25, 0.7557], ["O", "4c", 0.0307, 0.25, 0.8689], ["S", "4c", 0.3187, 0.25, 0.5454], ["S", "4c", 0.4004, 0.25, 0.0133]], "relaxed_in": "r²SCAN", "starting_structure": "a measured one from the Crystallography Open Database"}, "values": {"host_band_gap_eV": 3.13, "stable_charges": [2, 1, 0], "further_charges_may_be_stable": true, "transition_levels": [{"charges": "+2/+1", "above_valence_band_eV": 2.06, "below_conduction_band_eV": 1.07}, {"charges": "+1/0", "above_valence_band_eV": 2.74, "below_conduction_band_eV": 0.39}]}, "ground_state": {"method": "r²SCAN", "program": "our DFT code", "energy_above_hull_meV_per_atom": 12, "magnetic_order_without_4f_moments": "none"}, "notes_on_the_results": {"notes": ["Charges from +2 to 0 were calculated, in a supercell of 80 atoms whose images lie 10.1 Å apart. There, at one mean-value k-point, away from Γ, VASP relaxed seven defect structures with PBEsol, and then, with r²SCAN, the best at each charge that the defect held. A relaxation stops, often at its first step in the second functional, once it is predicted to gain under 4 meV more in the first or 8 meV in the second, and that gain is counted. One that runs out of steps may have up to 50 meV left. The size correction (after Kumagai and Oba) uses a static permittivity of 15.3 to 18.1 by axis. Of two sites it is on the one that is lowest at a charge of +2, by 0.16 eV in PBEsol. Its other charges were started only there, and on another site its levels may differ.", "VASP then ran HSE06 on three of the defect's structures and on the perfect cell, with the atoms held. Those are the states that were stable in r²SCAN or might become so, and the hybrid hasn't tested any other charge. The valence-band top is the perfect cell's highest level, moved by r²SCAN's step from its k-point to the true top, and the gap of 3.1 eV is HSE06's by our DFT code. The 4f electrons of Dy are held in the core, so any band edge, level or trapping that they would bring is left out.", "As the Fermi level rises through the gap, the defect's charge goes from +2 to +1, then 0. (+2/+1) lies 2.06 eV above the valence-band top and 1.07 eV below the conduction-band bottom. (+1/0) lies 2.74 eV above the valence-band top and 0.39 eV below the conduction-band bottom. No negative state was found to be stable in the gap.", "Counting from the valence-band top, the study from r²SCAN's energies, in the same gap, has (+2/+1) at 2.02 eV; (+1/0) at 2.74 eV.", "At a charge of +2, its 5 nearest Dy (at first 2.70 to 2.95 Å away) move about 0.2 Å outwards, and its 3 nearest O (at first 3.24 to 3.27 Å away) move about 0.1 Å inwards. At a charge of +1, with one unpaired electron and 70% of the atoms' spin on three Dy, its 5 nearest Dy (at first 2.70 to 2.95 Å away) move about 0.05 Å outwards, and its 3 nearest O (at first 3.24 to 3.27 Å away) move about 0.05 Å inwards. At a charge of 0, its 5 nearest Dy (at first 2.70 to 2.95 Å away) move by under 0.05 Å on average, and its 3 nearest O (at first 3.24 to 3.27 Å away) move by under 0.05 Å on average.", "No run was made at a negative charge, since the search stops where PBEsol shows no level of the defect's own for more electrons, so such a state isn't ruled out.", "HSE06 often makes so wide a gap too narrow, by a few tenths of an eV or, in the widest, by over 2 eV, so levels may lie further from one edge or both than is given, and one just inside the true gap may be missed.", "Another form of this crystal is 3 meV per atom lower, so this one may be unstable to a distortion that this supercell can't hold."]}, "run_times": {"this_property": ["Our DFT code, r²SCAN single point (20 atoms, 24 k-points): 19 s on 4 vCPUs (Intel Xeon).", "Our DFT code, HSE06 single point (20 atoms, 24 k-points): 2.0 min on 16 vCPUs (AMD EPYC).", "Our DFT code, r²SCAN single point with band energies (20 atoms, 64 k-points, bands at 4 k-points): 28 s on 4 vCPUs (Intel Xeon).", "Our DFT code, r²SCAN DFPT Γ-point phonons, permittivity and Born charges with their ground state (20 atoms, 40 k-points, 384-point k-mesh for the field's response in a reduced basis): 12 min on 16 vCPUs (AMD EPYC).", "pydefect, finite-size charge corrections, 9 runs: 1 to 2 s each on 4 vCPUs (AMD EPYC), summing to 12 s.", "Its runs, timed or not, include those on the perfect crystal, and the semilocal search for the defect's structures."]}}